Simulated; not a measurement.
{"title": "Li dissolved in Mo₂C", "series": ["Guests in Mo₂C, between the sites", "Guests in Mo₂C, on the Mo site", "Li in conducting carbides, between the sites", "Li in conducting carbides, on a metal's site"], "method": "Plane-wave PAW DFT in our DFT code, in a neutral periodic cell of the ideal crystal, of fixed size, at 0 K, with no zero-point energy or spin–orbit coupling. The learned potential PET-OMat-S 1.0 proposed starting structures, and gives none of the values. r²SCAN relaxed them with quicker settings: a 2×2×2 k-mesh, a smearing of 0.2 eV, coarser grids, larger cores for a host's late metals, and plane waves that fade out around 390 eV. r²SCAN's energies are single points at those structures, on a 6×6×5 mesh (interpolated from a coarser one) with that cutoff at 450 eV and a search for lower electronic and magnetic states, and are extrapolated from a smearing of 0.1 eV to none. PBEsol, RPBE and optB86b-vdW gave single points on the coarse mesh, with spin only where r²SCAN has moments and with those structures stretched to each one's own lattice, and take r²SCAN's correction for the mesh.", "definitions": "A solution energy is that of putting one guest atom in the crystal, and is positive where that costs energy. The guest comes from body-centred cubic Li. A removed host atom goes to a reservoir at either of two limits. Each is where the host meets that pure element (body-centred cubic Mo; diamond) or, if that comes first, where the other element's vacancies cost nothing. Each method has its own limits, which are named as in r²SCAN. These are outer bounds, which ignore antisites, the host's other compounds and any that the guest would form. A relaxation volume is by how much the defect would swell the crystal at a fixed shape (which the bulk modulus also assumes), from the cell's pressure. The strain energy is roughly what that swelling would take off the solution energy, and hasn't been taken off. A route's highest saddle includes the making of any vacancy, and so is its activation energy in equilibrium, along its easiest direction. Routes and sites that aren't listed aren't compared, and may be lower.", "known_errors": "These solution energies haven't been checked against measurements. Interstitials' barriers in compounds haven't been checked against measurements. In compounds, activation energies were on average 51% off the measured ones, and 9 of 10 were too high. That misses our mark for the values. In tests, a final mesh 1.6 times as dense moved 9 solution energies by 0.03 eV on average (0.9% of their size, and 0.06 eV at most). Cells of twice the size moved 15 solution energies by 0.05 eV on average (1.4% of their size, and 0.19 eV at most). VASP in our DFT code's place moved 9 solution energies by 0.01 eV on average (0.3% of their size, and 0.03 eV at most).", "host": {"name": "Mo₂C", "structure": "anti-α-PbO₂ type", "space_group": "Pbcn (60)", "r²SCAN lattice constants, Å": [4.725, 6.052, 5.209], "r²SCAN bulk modulus, GPa": 308, "supercell": "144 sites, at least 12.05 Å from their images", "formation energy, eV per atom": {"r²SCAN": -0.17, "PBEsol": -0.2, "RPBE": -0.18, "optB86b-vdW": -0.19}, "r²SCAN mean Bader charges, e": {"Mo": 0.8, "C": -1.61}, "r²SCAN chemical potentials, in eV from the pure elements'": {"Mo-rich": {"Mo": 0.0, "C": -0.51}, "C-rich": {"Mo": -0.25, "C": 0.0}}}, "sites": {"on the Mo site": {"solution energy, eV": {"against pure Mo": {"r²SCAN": 0.6, "PBEsol": 0.91, "RPBE": 0.7, "optB86b-vdW": 0.8}, "Mo-rich": {"r²SCAN": 0.6, "PBEsol": 0.91, "RPBE": 0.7, "optB86b-vdW": 0.8}, "C-rich": {"r²SCAN": 0.35, "PBEsol": 0.61, "RPBE": 0.42, "optB86b-vdW": 0.52}}, "agreement": "r²SCAN, PBEsol, RPBE and optB86b-vdW put its value against pure Mo from 0.60 to 0.91 eV, a spread of 52% of r²SCAN's value.", "in r²SCAN": {"guest's nearest atoms' distances, Å": {"C": [2.09, 2.1, 2.1]}, "guest's Bader charge, e": 0.86, "guest's Bader volume, Å³": 2.9, "guest's moment, μB": 0.0, "relaxation volume, Å³": -1.8, "those distances in the perfect crystal, Å": {"C": [2.1, 2.1, 2.13]}, "guest's distance from the site, Å": 0.03, "largest move of a host atom, Å": 0.11, "strain energy of the fixed cell, eV": 0.0, "atoms around the guest (x y z from it, Å)": "C -1.20 -0.05 1.71; C -1.23 1.45 -0.91; C 1.11 -1.55 -0.89; Mo 2.27 -0.03 -1.78; Mo -2.39 1.44 0.82; Mo 2.35 -1.58 0.77; Mo 2.38 1.51 0.85; Mo -0.03 1.41 2.59; Mo -2.38 -1.56 0.85; Mo -0.05 1.46 -2.61; Mo -0.08 2.99 -0.02; Mo -0.05 -3.05 -0.02; Mo -2.47 0.05 -1.80; Mo -0.04 -1.59 -2.61; Mo -0.10 -1.59 2.63"}}, "added, as an interstitial": {"solution energy, eV": {"r²SCAN": 2.95, "PBEsol": 2.96, "RPBE": 2.97, "optB86b-vdW": 2.88}, "agreement": "r²SCAN, PBEsol, RPBE and optB86b-vdW put it from 2.88 to 2.97 eV, a spread of 3% of r²SCAN's value.", "in r²SCAN": {"form": "The guest lies off the sites, 2.07 Å from the nearest.", "guest's nearest atoms' distances, Å": {"C": [2.24, 2.25], "Mo": [2.28, 2.28, 2.31, 2.31, 2.32, 2.32]}, "guest's Bader charge, e": 0.76, "guest's Bader volume, Å³": 2.3, "guest's moment, μB": 0.0, "relaxation volume, Å³": 7.5, "atoms around the guest (x y z from it, Å)": "C -2.24 0.06 0.00; C 2.25 0.06 0.00; Mo 1.28 0.01 1.88; Mo -1.28 0.01 -1.89; Mo -1.27 1.71 0.89; Mo -1.32 -1.63 0.97; Mo 1.32 -1.63 -0.98; Mo 1.27 1.71 -0.90; C 0.00 -2.96 0.00; C -0.02 -1.49 2.61; C 0.02 -1.48 -2.62; C 0.00 3.14 0.00", "strain energy of the fixed cell, eV": 0.03}}}, "compared": {"Mo-rich": {"lowest of these sites": {"r²SCAN": "Mo site", "PBEsol": "Mo site", "RPBE": "Mo site", "optB86b-vdW": "Mo site"}, "each route's highest saddle over the guest on its lowest site, eV": {"as an interstitial": {"r²SCAN": 3.81, "PBEsol": 3.63, "RPBE": 3.74, "optB86b-vdW": 3.58}, "by Mo vacancies": {"r²SCAN": 5.13, "PBEsol": 5.63, "RPBE": 4.99, "optB86b-vdW": 5.36}}, "lowest of these routes": {"r²SCAN": "as an interstitial", "PBEsol": "as an interstitial", "RPBE": "as an interstitial", "optB86b-vdW": "as an interstitial"}}, "C-rich": {"lowest of these sites": {"r²SCAN": "Mo site", "PBEsol": "Mo site", "RPBE": "Mo site", "optB86b-vdW": "Mo site"}, "each route's highest saddle over the guest on its lowest site, eV": {"as an interstitial": {"r²SCAN": 4.07, "PBEsol": 3.93, "RPBE": 4.01, "optB86b-vdW": 3.86}, "by Mo vacancies": {"r²SCAN": 4.88, "PBEsol": 5.33, "RPBE": 4.72, "optB86b-vdW": 5.08}}, "lowest of these routes": {"r²SCAN": "as an interstitial", "PBEsol": "as an interstitial", "RPBE": "as an interstitial", "optB86b-vdW": "as an interstitial"}}}, "run_times": ["r²SCAN relaxation of the perfect supercell, in our DFT code (144 atoms): 133 s on 16 vCPUs (AMD EPYC).", "r²SCAN single points at the full cutoff, on the fine mesh with a search for lower electronic states, and on the coarse mesh, in our DFT code, 5 runs (144 to 145 atoms): 496 to 985 s each on 32 vCPUs (AMD EPYC, Intel Xeon).", "single points in PBEsol, RPBE, optB86b-vdW, in our DFT code, 3 runs (144 to 145 atoms): 395 to 1,149 s each on 8 vCPUs (AMD EPYC, AMD EPYC 9755, Intel Xeon).", "relaxations of a reference crystal or molecule in each functional, in our DFT code, 8 runs (1 to 12 atoms): 5 to 66 s each on 8 vCPUs (AMD EPYC, Intel Xeon).", "a search for single sites' forms with the learned potential PET-OMat-S 1.0, which only proposes structures (144 atoms): 70 s on 4 vCPUs (Intel Xeon).", "r²SCAN relaxations of one site, in our DFT code (144 atoms): 204 s on 8 vCPUs (Intel Xeon).", "a search for forms and paths with the learned potential PET-OMat-S 1.0, which only proposes structures (145 atoms): 4,240 s on 8 vCPUs (Intel Xeon).", "a stretch of the search for the lowest path, which is many r²SCAN relaxations and elastic bands, in our DFT code, 3 runs (145 atoms): 2,274 to 3,366 s each on 16 vCPUs (AMD EPYC, Intel Xeon)."]}